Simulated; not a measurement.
{"formula": "Rb2MgH3F", "space_group": "Immm", "property": "spin–orbit splittings at the band edges", "method": {"name": "r²SCAN with spin–orbit coupling", "program": "dft", "known_error": "In our tests on 11 semiconductors with no atom heavier than tellurium, r²SCAN's split-off energies were typically 5% under the measured ones (in Carrier and Wei, arXiv:cond-mat/0403409), while its gaps are usually too narrow, and its spin splittings have had only one test against measurement (Sakano et al., arXiv:1205.3005)."}, "notes": ["The bands, and so the gap, were made self-consistent with spin–orbit coupling, with no atom moved.", "The crystal has an inversion, which with time reversal keeps every level twofold, so no band's spins are split.", "Coordinates of k are in the reciprocal axes of the conventional cell.", "The remaining notes are on the crystal's structure and ground state.", "The gap in r²SCAN is typically 20 to 30% too narrow, by our tests."], "values": {"r²SCAN_gap_without_the_coupling_eV": 3.87, "r²SCAN_gap_with_the_coupling_eV": 3.87, "valence_top_at": "zone-boundary point k = (0, 0.5, 0.5)", "conduction_bottom_at": "zone-boundary point k = (0.5, 0, 0.5)", "valence_spin_splitting_meV": 0, "valence_spin_splitting_coefficient_α_eV_Å": 0, "conduction_spin_splitting_meV": 0, "conduction_spin_splitting_coefficient_α_eV_Å": 0}, "structure": {"cell": {"a": 4.127, "b": 4.145, "c": 14.068}, "sites": [["Rb", "4i", 0, 0, 0.3563], ["Mg", "2a", 0, 0, 0], ["H", "2b", 0, 0.5, 0.5], ["H", "4i", 0, 0, 0.1408], ["F", "2d", 0.5, 0, 0.5]], "relaxed_in": "r²SCAN", "starting_structure": "a calculated one from the Alexandria database"}, "ground_state": {"method": "r²SCAN", "program": "dft", "energy_above_hull_meV_per_atom": 12, "magnetic_order": "none"}, "notes_on_the_results": {"notes": ["Without the coupling, neither edge is a threefold level that lies clear of the other bands, so no split-off energy is given."]}, "run_times": {"this_property": ["r²SCAN+SOC single point with band energies (7 atoms, 72 k-points, with a search for the band edges over many further k-points): 4 s on 16 vCPUs (AMD EPYC)."]}}